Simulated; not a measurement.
{"formula": "TbNbO4", "space_group": "C2/c", "property": "lattice thermal conductivity", "of": {"temperature_K": 600}, "method": {"name": "the phonons' Boltzmann equation with three-phonon, four-phonon and isotope scattering, and wave-like tunnelling between branches, on forces from r²SCAN", "program": "Our DFT code, phono3py 4.13 and FourPhonon 1.3, with our own scripts for the force constants", "known_error": "In our test of r²SCAN near 300 K on 7 crystals with such strongly damped phonons, it was typically a factor of 1.4 from the measured value, and mostly too low."}, "notes": ["The crystal is taken as perfectly ordered, and any mixing of its elements on one kind of site, as in a solid solution, would usually lower the conductivity, and greatly if their masses differ widely.", "The conductivity is a mean over directions, for the perfect lattice as it is at 0 K, whether or not that survives to this temperature.", "The force constants were fitted to the forces in 118 randomly displaced supercells, with Born charges found by perturbation theory in our DFT code with r²SCAN.", "The strongest bonds set the cubic forces' share, which says little of a loosely held atom.", "The carriers' medians are weighted by the heat that each mode carries, and that of the free path needn't be the product of the other two. These medians follow whichever modes still carry the heat, so more scattering can raise them.", "Branches are counted from the lowest at each wavevector.", "The phonons' mesh has 770 wavevectors, and a listed mode's share of the heat is that of all its equivalent wavevectors together. The modes nearest Γ also stand for the longer waves that the mesh misses, so their shares, and those of the lowest frequencies, depend on the mesh.", "Tunnelling between branches is in the conductivity, and is left out of the shares of the heat and of the medians.", "The 4f levels of Tb, which scatter phonons and hold heat in a real crystal, are left out.", "An element's sites are numbered in the order in which the structure lists them.", "Wavevectors q are in the reciprocal axes of the conventional cell.", "Our tests of these vibrations against measurement had no crystal with a partly filled 4f shell in the core.", "The remaining notes are on the crystal's structure and ground state.", "Tb is calculated as trivalent, with its 4f electrons held in the core, so their moment and levels are left out. Its PAW file is pslibrary's, regenerated with an added f projector that was set by agreement with VASP.", "Tb's filled 4f level can really lie above the anions' bands, and narrow the gap greatly.", "The gap in r²SCAN is usually too narrow, unless a real 4f level lies inside it."], "caution": "Some of these results are doubtful; see the notes after them.", "values": {"conductivity_W_per_m_K": 2.7, "conductivity_by_axis_W_per_m_K": {"a": 2.8, "b": 2.3, "c": 2.9}, "isotopically_pure_conductivity_W_per_m_K": 2.7, "conductivity_in_100_nm_grains_W_per_m_K": 2.3, "conductivity_by_axis_within_one_100_nm_grain_W_per_m_K": {"a": 2.4, "b": 2.0, "c": 2.5}, "frequency_below_which_heat_is_carried_in_100_nm_grains_cm-1": {"50%": 83, "90%": 409}, "percent_of_heat_by_the_lowest_three_branches_in_100_nm_grains": 62, "lattice_thermal_diffusivity_mm2_per_s": 0.86, "isochoric_heat_capacity_MJ_per_m3_K": 3.08, "heat_carriers": {"median_free_path_nm": 7.2, "median_speed_km_per_s": 2.9, "median_lifetime_ps": 2.2, "percent_of_heat_capacity_that_carries_half_the_heat": 1.1}, "frequency_below_which_heat_is_carried_cm-1": {"50%": 73, "90%": 385}, "percent_of_heat_by_frequency_cm-1": {"0 to 100": 64, "100 to 200": 16, "200 to 300": 5, "300 to 400": 5, "400 to 500": 3, "500 to 600": 0, "600 to 700": 3, "over 700": 3}, "percent_of_heat_by_branch": {"1": 16, "2": 28, "3": 24, "4": 2, "5": 2, "6": 3, "7 to 36": 26}, "modes_that_carry_the_most_heat": [{"branch": 3, "at": "q = (1/7, 0, 0)", "equivalent_wavevectors": 2, "frequency_cm-1": 57, "speed_km_per_s": 6.2, "lifetime_ps": 12, "percent_of_heat": 3.2}, {"branch": 3, "at": "q = (0, 0, 1/11)", "equivalent_wavevectors": 2, "frequency_cm-1": 50, "speed_km_per_s": 6.0, "lifetime_ps": 10, "percent_of_heat": 2.8}, {"branch": 3, "at": "q = (0, 1/5, 0)", "equivalent_wavevectors": 2, "frequency_cm-1": 35, "speed_km_per_s": 5.7, "lifetime_ps": 15, "percent_of_heat": 2.6}, {"branch": 2, "at": "q = (1/7, 0, −1/11)", "equivalent_wavevectors": 2, "frequency_cm-1": 27, "speed_km_per_s": 3.7, "lifetime_ps": 28, "percent_of_heat": 2.5}, {"branch": 3, "at": "q = (1/7, 1/5, 0)", "equivalent_wavevectors": 4, "frequency_cm-1": 63, "speed_km_per_s": 5.7, "lifetime_ps": 6.1, "percent_of_heat": 2.2}, {"branch": 2, "at": "q = (0, 0, 1/11)", "equivalent_wavevectors": 2, "frequency_cm-1": 26, "speed_km_per_s": 3.8, "lifetime_ps": 18, "percent_of_heat": 1.8}, {"branch": 2, "at": "q = (1/7, 1/5, −1/11)", "equivalent_wavevectors": 4, "frequency_cm-1": 32, "speed_km_per_s": 3.5, "lifetime_ps": 14, "percent_of_heat": 1.8}, {"branch": 3, "at": "q = (0, 1/5, 1/11)", "equivalent_wavevectors": 4, "frequency_cm-1": 58, "speed_km_per_s": 5.5, "lifetime_ps": 5.2, "percent_of_heat": 1.8}], "heat_capacity_weighted_anharmonic_linewidth_percent_of_frequency": 5.2, "cubic_forces_at_classical_thermal_displacements_percent_of_harmonic": 20, "four_phonon_percent_of_heat_carrying_phonons_scattering": 14, "tunnelling_percent_of_conductivity": 23}, "structure": {"cell": {"a": 7.106, "b": 11.018, "c": 5.104, "beta": 131.81}, "sites": [["Tb", "4e", 0, 0.1284, 0.25], ["Nb", "4e", 0, 0.6081, 0.25], ["O", "8f", 0.1593, 0.2898, 0.6612], ["O", "8f", 0.2466, 0.4675, 0.1997]], "relaxed_in": "r²SCAN", "starting_structure": "a calculated one from the Materials Project"}, "ground_state": {"method": "r²SCAN", "program": "our DFT code", "energy_above_hull_meV_per_atom": 0, "magnetic_order_without_4f_moments": "none"}, "notes_on_the_results": {"notes": ["The conductivity would be 14% higher without four-phonon scattering, and 1% lower in the relaxation-time approximation.", "Our own correction for the longest sound waves, which phono3py's mesh samples poorly, gives 10% of the conductivity.", "The grains' walls are taken to scatter every phonon. The conductivity in grains includes 0.60 W/(m K) of tunnelling, which was calculated again with the walls' scattering added to the modes' widths. The values by axis within one grain include tunnelling.", "Tunnelling isn't calculated again for the mean values without four-phonon scattering and with one isotope of each element, but is held at 0.60 W/(m K).", "By the fitted force constants, the lowest optical mode at Γ is 119 cm⁻¹, moving the atoms mostly along a, with 79% of its kinetic energy on Tb and 17% on Nb; and the lowest mode of the waves that double the cell, at q = (1/2, 1/2, 0), is 66 cm⁻¹, with 56% of its kinetic energy on Tb, 23% on Nb and 21% on O (15% on O2). A mode can be low because its atoms are heavy, so these shares needn't show which atom is held most loosely.", "At 600 K its phonons are strongly damped. Heat then also shifts their frequencies, which is left out, and can change the value by a third or more.", "A separate calculation of its harmonic spectrum, by frozen waves, found no imaginary mode at its own wavevectors."]}, "run_times": {"this_property": ["Drawing of randomly displaced supercells: 2 s on 4 vCPUs (AMD EPYC).", "Our DFT code, r²SCAN single point, 88 runs: from 10 s (36 atoms, 4 k-points) to 31 s (60 atoms, 4 k-points) on 4 vCPUs, summing to 30 min.", "Our DFT code, r²SCAN single point, 34 runs: from 8 s (60 atoms, 6 k-points) to 20 s (60 atoms, 12 k-points) on 16 vCPUs (AMD EPYC), summing to 7.3 min.", "Our DFT code, r²SCAN DFPT permittivity and Born charges with their ground state (12 atoms, 60 k-points, 72-point k-mesh for the field's response in a reduced basis, 192-point k-mesh for the sum of the electric susceptibility): 60 s on 16 vCPUs (AMD EPYC).", "phono3py and FourPhonon, phonon Boltzmann transport with three-phonon scattering and randomly sampled four-phonon processes, after a fit of force constants to given forces (12 atoms, 770 three-phonon q-points): 6.9 min on 16 vCPUs (AMD EPYC).", "Together these used 6.0 vCPU-hours."]}}